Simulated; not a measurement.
{"material": "Ti3Rh2In3", "space_group": "P-62m (189)", "method": "Plane-wave PAW DFT in our DFT code, on a perfect, fully ordered crystal, which may really be disordered, or stable only at another pressure or temperature. The main method, r²SCAN, relaxed it at 0 K within its space group, and searched its primitive cell for a lower electronic or magnetic state. Its Fermi surface is in r²SCAN, PBEsol, LAK (the meta-GGA of Lebeda, Aschebrock and Kümmel), HSE06 and r²SCAN with spin–orbit coupling, all from that structure and any moments, with no further search. Spin–orbit coupling is left out unless it's named. The interpolated bands were cut into sheets at a row of energies, for a thermal mean at 295 K, and Chambers's formula was summed over the electrons' semiclassical orbits on them, without magnetic breakdown. Except in any section on phonons, the scattering isn't calculated. Every state is assumed to have either the same mean free path λ or the same relaxation time, whose size then cancels from the weak-field Hall coefficient. In r²SCAN with spin–orbit coupling the sheets are the program's coarser ones, since the run with the usual ones failed. The Hall tensors for assumed scattering in r²SCAN with spin–orbit coupling, at 295 K, and any bands' parts of them, come instead from further runs, in which our own code summed the weak-field limit of Chambers's formula over the sheets' triangles, with no orbits. Those sheets were cut at the usual accuracy, though in r²SCAN with spin–orbit coupling without the program's optional refinement.", "definitions": "The Hall tensor R is that of E = (R B) × J, and is negative for electrons. Its mean is a third of its trace. The Hall density is 1/|eR|, from that mean, and counts the carriers only for a single round pocket. ρλ is the resistivity times an equal path, and its mean is that of the mean conductivity. The Hall mobility is the size of the mean R over the mean resistivity, so in an anisotropic metal it mixes directions. It's left out where the anisotropy is extreme, or puts it above the mobility for every choice of axes. The ballistic conductance is per area of the named plane. x lies along a, y in the plane of a and b, and z at right angles to both.", "tests": "Our tests, as shares of a Hall tensor's largest component (or of 0.5e-10 m³/C, if that is more), for assumed scattering: in the main method, finer meshes and sheets moved about 4,000 metals' tensors at 0 K by a median 0.3%, about one in 100 by over 10%, and the worst by 56%. Our own sum over the triangles stands in for the orbits where the usual sheets failed, where ρλ differs over tenfold between directions, or where the tensors at 0 and 295 K lie very far apart. In PBEsol, VASP with BoltzTraP2 repeated 131 cells of up to 8 atoms within a median 2.5% for equal paths and 5% for equal times, though a tenth were over about 20% off, and the worst 73%. The finer settings moved the mean transverse magnetoresistance at 100 T nm by a median 0.3% of itself and up to 20%, where it's over 0.001%. HSE06's k-mesh is twice as coarse as the others', and neither it nor the phonons' meshes were tested.", "lab_check": "Our Hall coefficients missed their lab check, which was fixed beforehand for equal paths. In 15 nonmagnetic compounds at room temperature, two of them silicides and none an aluminide, the main method's differed from the measured ones by a median 59%, with one sign wrong, and 5 of 14 elements' signs were wrong too. For equal times the compounds' differed by 57%, with no sign wrong. With the phonons' own scattering they differed by 39%, with no sign wrong, in the 14 that gave a value. Most of the measurements are of films or were read off figures, and three doubtful ones were left out. Other studies of three of our worst misses, which we looked for only afterwards, differ from those used by up to tenfold and lie nearer to ours, so these figures may overstate our errors up to twofold.", "doubts": ["Some of these results are doubtful; see the notes after them."], "with_the_phonons'_scattering": {"method": "The linearised Boltzmann equation was solved at 295 K, at each functional's own 0 K lattice and without spin–orbit coupling, with harmonic phonons and their couplings from density-functional perturbation theory. It leaves out thermal expansion, anharmonicity, defects and all other scattering. The mean free path is ρλ over the resistivity, averaged over three axes.", "doubts": ["Some of these results are doubtful; see the notes after them."], "by_method": {"r²SCAN": {"Hall_coefficient_1e-10_m3_C": {"field along a": 2.53, "field along c": -5.95, "mean": -0.295}, "resistivity_uohm_cm": {"along a": 101.0, "along c": 31.5, "mean": 58.1}, "mean_free_path_nm": 4.62, "cell_lengths_A": [7.284, 7.284, 3.063]}}, "the_resistivity's_lab_check": "This method missed its lab check. At room temperature the main method differed from the measured phonon-limited resistivities of 10 compounds by a factor of 1.6 on average (7 too low). Studies of one compound can differ by 70%. It differed from 16 less certain values, most of which include defects' resistance, by a factor of 1.9 on average (15 too low).", "notes_on_the_results": {"doubts": ["In r²SCAN the resistivity hadn't converged with the scattering's mesh."]}}, "Hall_coefficient_at_295_K_for_assumed_scattering_1e-10_m3_C": {"r²SCAN": {"equal_mean_free_paths": {"field along a": -2.04, "field along c": -25.4, "mean": -9.84}, "equal_relaxation_times": {"field along a": 1.14, "field along c": -10.0, "mean": -2.57}}, "PBEsol": {"equal_mean_free_paths": {"field along a": -2.08, "field along c": -20.7, "mean": -8.28}, "equal_relaxation_times": {"field along a": 1.25, "field along c": -10.8, "mean": -2.78}}, "LAK": {"equal_mean_free_paths": {"field along a": -1.62, "field along c": -28.6, "mean": -10.6}, "equal_relaxation_times": {"field along a": 5.28, "field along c": -9.44, "mean": 0.376}}, "HSE06": {"equal_mean_free_paths": {"field along a": -2.67, "field along c": -19.7, "mean": -8.36}, "equal_relaxation_times": {"field along a": 4.97, "field along c": -15.3, "mean": -1.79}}, "r²SCAN with spin–orbit coupling": {"equal_mean_free_paths": {"field along a": -1.75, "field along c": -25.0, "mean": -9.51}, "equal_relaxation_times": {"field along a": 2.3, "field along c": -8.24, "mean": -1.21}}}, "its_mean_for_equal_paths": {"sign": "All 5 methods with a value have it negative, though they share that assumption.", "range_across_methods_1e-10_m3_C": 2.32, "as_percent_of_their_mean_size": 25.0, "equal_times_give_the_opposite_sign_in": ["LAK"]}, "from_that_mean": {"r²SCAN": {"sign": "as of electrons", "Hall_density_1e22_per_cm3": 0.634, "Hall_density_per_atom": 0.112, "Hall_mobility_for_each_nm_of_path_cm2_V_s": 3.55}, "PBEsol": {"sign": "as of electrons", "Hall_density_1e22_per_cm3": 0.754, "Hall_density_per_atom": 0.133, "Hall_mobility_for_each_nm_of_path_cm2_V_s": 3.24}, "HSE06": {"sign": "as of electrons", "Hall_density_1e22_per_cm3": 0.746, "Hall_density_per_atom": 0.131, "Hall_mobility_for_each_nm_of_path_cm2_V_s": 2.3}, "r²SCAN with spin–orbit coupling": {"sign": "as of electrons", "Hall_density_1e22_per_cm3": 0.656, "Hall_density_per_atom": 0.115, "Hall_mobility_for_each_nm_of_path_cm2_V_s": 3.4}}, "by_band_in_r²SCAN_for_equal_paths": {"about": "The bands near the Fermi level, upwards in energy, but for those with next to no part. Two that a screw axis sticks together on a face of the zone count as one.", "bands": [{"percent_of_the_conductivity": 18.9, "part_of_the_mean_Hall_coefficient_1e-10_m3_C": 5.64}, {"percent_of_the_conductivity": 55.2, "part_of_the_mean_Hall_coefficient_1e-10_m3_C": -10.8}, {"percent_of_the_conductivity": 23.6, "part_of_the_mean_Hall_coefficient_1e-10_m3_C": -2.43}, {"percent_of_the_conductivity": 2.3, "part_of_the_mean_Hall_coefficient_1e-10_m3_C": -2.21}]}, "magnetoresistance": {"about": "The rise of the resistivity in a field, in % and to no finer than 0.001, for equal paths. It depends only on the field times the path. A mean is over fields and currents along x, y and z. These values have no lab check.", "transverse_mean": {"r²SCAN": {"100 T nm": 2.1, "1000 T nm": 69.0}, "PBEsol": {"100 T nm": 2.0, "1000 T nm": 64.0}, "LAK": {"100 T nm": 2.2, "1000 T nm": 71.0}, "HSE06": {"100 T nm": 2.4, "1000 T nm": 71.0}, "r²SCAN with spin–orbit coupling": {"100 T nm": 2.3, "1000 T nm": 69.0}}, "longitudinal_mean": {"r²SCAN": {"100 T nm": 0.65, "1000 T nm": 10.0}, "PBEsol": {"100 T nm": 0.6, "1000 T nm": 9.2}, "LAK": {"100 T nm": 0.63, "1000 T nm": 10.0}, "HSE06": {"100 T nm": 0.81, "1000 T nm": 14.0}, "r²SCAN with spin–orbit coupling": {"100 T nm": 0.72, "1000 T nm": 11.0}}, "in_r²SCAN_at_100_T_nm": {"field along x": {"current along x": 0.91, "current along y": 2.7, "current along z": 1.4}, "field along y": {"current along x": 2.7, "current along y": 0.91, "current along z": 1.4}, "field along z": {"current along x": 2.3, "current along y": 2.3, "current along z": 0.12}}}, "Fermi_surface": {"r²SCAN": {"rho_lambda_1e-16_ohm_m2": {"along a": 44.4, "along c": 15.8, "mean": 27.7}, "mean_speed_1e5_m_s": 3.36, "ballistic_conductance_1e15_S_m2": {"(0001)": 0.379, "(10-10)": 0.193, "(11-20)": 0.189, "(10-11)": 0.354}}, "PBEsol": {"rho_lambda_1e-16_ohm_m2": {"along a": 37.2, "along c": 15.7, "mean": 25.6}, "mean_speed_1e5_m_s": 2.97, "ballistic_conductance_1e15_S_m2": {"(0001)": 0.393, "(10-10)": 0.221, "(11-20)": 0.218, "(10-11)": 0.368}}, "LAK": {"rho_lambda_1e-16_ohm_m2": {"along a": 48.6, "along c": 18.4, "mean": 31.4}, "mean_speed_1e5_m_s": 3.36, "ballistic_conductance_1e15_S_m2": {"(0001)": 0.33, "(10-10)": 0.173, "(11-20)": 0.17, "(10-11)": 0.309}}, "HSE06": {"rho_lambda_1e-16_ohm_m2": {"along a": 61.3, "along c": 20.1, "mean": 36.4}, "mean_speed_1e5_m_s": 4.29, "ballistic_conductance_1e15_S_m2": {"(0001)": 0.296, "(10-10)": 0.142, "(11-20)": 0.139, "(10-11)": 0.276}}, "r²SCAN with spin–orbit coupling": {"rho_lambda_1e-16_ohm_m2": {"along a": 44.8, "along c": 16.0, "mean": 28.0}, "mean_speed_1e5_m_s": 3.29, "ballistic_conductance_1e15_S_m2": {"(0001)": 0.376, "(10-10)": 0.191, "(11-20)": 0.187, "(10-11)": 0.351}}}, "at_0_K": {"Hall_coefficient_1e-10_m3_C": {"r²SCAN": {"equal_mean_free_paths": {"field along a": -2.0, "field along c": -29.7, "mean": -11.2}, "equal_relaxation_times": {"field along a": -1.72, "field along c": -11.6, "mean": -5.01}}}, "largest_change_of_a_component_with_finer_meshes_and_sheets_in_r²SCAN": {"equal_mean_free_paths": {"1e-10_m3_C": 0.056, "percent_of_the_largest_component": 0.2}, "equal_relaxation_times": {"1e-10_m3_C": 0.078, "percent_of_the_largest_component": 0.7}}}, "copper_calculated_likewise": {"Hall_coefficient_at_295_K_1e-10_m3_C": {"with_the_phonons'_scattering": {"r²SCAN": -0.399, "PBEsol": -0.389, "RPBE": -0.477}, "equal_mean_free_paths": {"r²SCAN": -0.357, "PBEsol": -0.358, "LAK": -0.35, "HSE06": -0.375}, "equal_relaxation_times": {"r²SCAN": -0.452, "PBEsol": -0.453, "LAK": -0.444, "HSE06": -0.472}}, "transverse_magnetoresistance_at_100_T_nm_percent": {"r²SCAN": 0.027, "PBEsol": 0.027, "LAK": 0.027, "HSE06": 0.028}}, "structure_in_r²SCAN": {"conventional_cell": {"lengths_A": [7.2842, 7.2842, 3.063], "angles_deg": [90.0, 90.0, 120.0]}, "primitive_vectors_A": [[7.2842, 0.0, 0.0], [-3.6421, 6.3083, 0.0], [0.0, 0.0, 3.063]], "fractional_sites": [["Ti", 0.4187, 0.0, 0.0], ["Ti", 0.0, 0.4187, 0.0], ["Ti", 0.5813, 0.5813, 0.0], ["Rh", 0.3333, 0.6667, 0.5], ["Rh", 0.6667, 0.3333, 0.5], ["In", 0.7634, 0.0, 0.5], ["In", 0.0, 0.7634, 0.5], ["In", 0.2366, 0.2366, 0.5]]}, "notes_on_the_results": {"doubts": ["For a field along at least one axis, the Hall coefficient's sign depends on the scattering.", "In r²SCAN its ρλ differs 2.8-fold between directions, so a polycrystal's Hall coefficient can lie far from this mean."]}, "run_times": ["r²SCAN relaxation of the crystal, with a search for lower electronic states, in our DFT code (8 atoms): 127 s on 32 vCPUs (AMD EPYC).", "r²SCAN Fermi sheets at 295 K, with their orbits in a magnetic field, in our DFT code (8 atoms): 271 s on 16 vCPUs (Intel Xeon).", "r²SCAN Fermi sheets at 0 K, with their orbits in a magnetic field, in our DFT code, 2 runs (8 atoms): 34 to 41 s each on 16 vCPUs (AMD EPYC, AMD EPYC 9755).", "PBEsol Fermi sheets at 295 K, with their orbits in a magnetic field, in our DFT code (8 atoms): 250 s on 16 vCPUs (Intel Xeon).", "LAK Fermi sheets at 295 K, with their orbits in a magnetic field, in our DFT code (8 atoms): 119 s on 16 vCPUs (AMD EPYC).", "HSE06 Fermi sheets at 295 K, with their orbits in a magnetic field, in our DFT code (8 atoms): 213 s on 16 vCPUs (Intel Xeon).", "r²SCAN with spin–orbit coupling Fermi sheets at 295 K, with their orbits in a magnetic field, in our DFT code, in which at least one calculation stopped for want of memory: 205 s on 16 vCPUs (Intel Xeon).", "r²SCAN with spin–orbit coupling Fermi sheets at 295 K, with their orbits in a magnetic field, in our DFT code (8 atoms): 87 s on 16 vCPUs (AMD EPYC 9755).", "r²SCAN phonons and their Hall coefficient, in our DFT code (8 atoms): 1,537 s on 32 vCPUs (Intel Xeon).", "r²SCAN with spin–orbit coupling Fermi sheets at 295 K, for the sum over their triangles, in our DFT code (8 atoms): 195 s on 16 vCPUs (Intel Xeon)."]}